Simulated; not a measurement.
{"subject": "A step of wet etching: the Ta–N bond of TaO(OH)₂–NHTaO(OH)₂, attacked in water by HF₂⁻, with 3 further water molecules", "context": "The cluster is a free molecule that stands for one site of the oxidised surface of a nitride of Ta, with no lattice to hold it. A metal starts with at most four neighbours here, fewer than it has in many solids, and so may react far more easily than its film. Its levels include its uptake of water, which is taken to be fast, so they aren't like for like with a nonmetal's. It can take up only the case's own few waters, which it shares with any second metal, so it may still have too few. The etchant is met in buffered and dilute HF. Clusters and etchants are crossed systematically, so this needn't be a workable etch, and one step's rate isn't a film's etch rate.", "cluster_smiles": "[O]=[Ta]([OH])([OH])[NH:2][Ta:1](=[O])([OH])[OH]", "etchant_smiles": "[F-:3].F", "numbered_atoms": "1 is the centre, 2 leaves it, and 3 or an atom like it attacks. Protons on N, O, S and halogens are free to move, so the names are of the starting forms.", "total_charge": -1, "method": {"search": "A learned potential (OrbMol-v2), with a correction for the solvent that we fitted to DFT, searched at random for the complexes, intermediates and saddles, with protons passing directly or by way of the other molecules. It kept only paths on which the named etchant breaks the named bond, though a water may bind the centre too, and which leave the cluster's other bonds whole. So an attack by another of the molecules, on another bond or on a capping group may be faster. It also left out structures with a further bridge to a metal, which can be much lower. Most of that search ran on a quicker network that we taught to copy the potential, which then refined the lowest. A second search tried more of the waters on each metal, and other ways of sharing them and their protons, at the minima and saddles of the likelier paths, and a third did so again at those that then seemed to decide the barrier. DFT converged those that seemed clearly lower, and ωB97M-V chose among them. B3LYP-D4 binds each of a metal's ligands about 10 kJ/mol more weakly than ωB97M-V. That, and its liking for H₃O⁺, were then allowed for in choosing those forms, the paths and the side wells. All structures are closed shells, so no path by way of radicals, or of the solid's own electrons and holes, was searched.", "structures_and_vibrations": "B3LYP-D4 in PySCF, in a C-PCM continuum of water with SMD's radii (but at least 2 Å for metals), then converged the lowest candidates, followed each saddle downhill to both its ends by relaxations in short steps, and gave the vibrations, by differences of its forces. Its basis is def2-SVP on H to F, and def2-TZVP on heavier atoms without the main groups' f functions, with diffuse functions on N, chalcogens and halogens. Every structure, vibration and energy here is from DFT or beyond. ", "energies": "Final energies are single points by PySCF, in the def2-TZVPD basis with density fitting, in SMD's continuum of water at 25 °C, with SMD18's radii for Br and I and at least 2 Å for each metal. Elements past Kr have def2's scalar-relativistic core potentials, and there is no other relativity, no spin–orbit coupling and no counterpoise correction. The second continuum is C-PCM, with 1.2 times the van der Waals radii (1.32 Å for H, and at least 2.4 Å for metals) and no surface tensions. The values in a vacuum are on the same structures. There most ions with two or more negative charges don't bind their last electrons, which only the basis holds in. CCSD(T) is a composite estimate of its basis limit in a vacuum, with ωB97M-V's solvation energy added: Hartree–Fock in quadruple zeta, MP2's correlation extrapolated from triple and quadruple zeta (both by PySCF), and Psi4's DLPNO-CCSD(T) less its local MP2 in triple zeta, with its normal cut-offs, but for a tight one on pairs and looser ones on triples. The bases are jun-cc-pV(n+d)Z for H, B to F and Al to Cl, cc-pwCVnZ for the d block, and aug-cc-pwCVnZ less its highest diffuse shell for the heavier p block, with core potentials from Cu on. The d block's outer cores and the heavier p block's d shells are correlated, and other cores are frozen. On 14 small reactions of ours, the local approximation was 0.014 eV (0.6% of their mean size) from canonical CCSD(T) on average, and at most 0.04 eV (3%), and bound every complex a little too weakly.", "charges_and_bond_orders": "Charges, Wiberg's bond orders (both in intrinsic atomic orbitals) and frontier levels are ωB97M-V's in SMD. Atoms are numbered by their lines in that point's own structure, and angles are in degrees.", "free_energies": "A free energy adds to each method's energy the zero-point and thermal terms of a rigid rotor and harmonic oscillator, with Grimme's free-rotor entropy for soft modes, at 1 mol/L. Each state is the lowest arrangement that was found for it, with no symmetry number or entropy of conformers, so values are for one bond. Changes of conformer and of hydrogen bonds, the moves of protons away from an intermediate's centre or within the reactants' and products' complexes, and a metal's uptake of water are all taken to be fast.", "barriers_and_rates": "The barrier is the largest rise in free energy along the path, from the separate reactants, their complex, or any intermediate that is reached before that rise's top. B3LYP-D4, with estimated thermal terms, judges which minima off the path are so reached. But where such a minimum seemed deep enough to raise the barrier, and its way in lay within about 30 kJ/mol of that top, ωB97M-V at 25 °C settles it for all methods. Every method's barrier is along the path that is lowest by ωB97M-V, which needn't be its own lowest. Rates are Eyring's, with no tunnelling or recrossing. The continuum is that of pure water at 25 °C at every temperature, which is a rough stand-in for a hot or concentrated bath, and its own entropy is counted in the energy. Bringing molecules together costs a gas's entropy here, so a barrier from the separate reactants probably grows too fast with temperature, by roughly 15 kJ/mol in 100 K, and these rates give no reliable activation energy."}, "known_errors": "These calculations missed their check against measurements, in every method. On 31 measured rates of molecules in water, ωB97M-V's barriers are 13 kJ/mol (17%) off on average, which is over a hundredfold in rate. It orders 49 of 53 clearly different pairs of molecules' rates rightly, but its differences are about as far off as the measured ones are large. Against 19 etch rates of Si, Ge and their compounds, each taken as one site's barrier, it's 27 kJ/mol (30%) off, and orders only 16 of 21 clear pairs rightly, so it doesn't predict selectivities. Its 22 activation energies are 30 kJ/mol (51%) too low on average. No molecule tested an oxidation, fluoride's attack on Si, or any bond of Si or Ge but Si–O, and nothing tested HfO₂, ZrO₂, a low-k film or any III–V compound but AlN. For metals, ωB97M-V's barriers are 15 kJ/mol (29%) too low on average for eight exchanges on dissolved Al and Ga. Against nine etch rates of metals' oxides they are 44 (54%) too low, and order only 8 of 14 clear pairs rightly. In our own tests, three new searches in place of the one, with an earlier and less thorough way of following them up, moved 102 barriers by 4 kJ/mol (6%) on average, 13 of them by over 10, and by at most 26. Converging and vibrating the structures again in a triple-zeta basis on every atom moved 21 smaller cases' barriers by 1.2 kJ/mol (1.4%) on average, and by at most 4. The forces leave out the grid's response. Adding it, on a finer grid, moved 34 structures' free energies by 0.3 kJ/mol on average (0.4% of a typical barrier), and by at most 3.", "separate_reactants": {"about": "The zero of every level is the cluster alone at 1 mol/L, and the etchant together with its waters at 1 mol/L, each in the continuum. Its metal has taken up no more water there, so the other levels include any that it then binds. The etchant's waters are arranged as in a further search, for forms with fewer hydrogen bonds, whose softer vibrations lower the free energy. ", "cluster": {"centre": "Ta6", "centre's_charge": 1.95, "centre's_neighbours": [{"atoms": "Ta6–N5", "group": "NH(Ta), which leaves", "length_ang": 2.019, "bond_order": 0.9, "charge": -1.04, "hydrogen_bonds_accepted": 0}, {"atoms": "Ta6–O7", "group": "O", "length_ang": 1.756, "bond_order": 1.75, "charge": -0.79, "hydrogen_bonds_accepted": 0, "angle_from_the_leaving_atom": 105}, {"atoms": "Ta6–O8", "group": "OH", "length_ang": 1.929, "bond_order": 0.9, "charge": -0.82, "hydrogen_bonds_accepted": 0, "angle_from_the_leaving_atom": 110}, {"atoms": "Ta6–O9", "group": "OH", "length_ang": 1.929, "bond_order": 0.9, "charge": -0.82, "hydrogen_bonds_accepted": 0, "angle_from_the_leaving_atom": 110}], "highest_filled_eV": -10.154, "lowest_empty_eV": 0.555, "imaginary_modes_counted_as_real_per_cm": ["8i"]}, "etchant_with_its_waters": {"molecules": "HF₂⁻ + 3 H₂O", "highest_filled_eV": -11.33, "imaginary_modes_counted_as_real_per_cm": ["52i"]}}, "mechanism": "binding first: the metal takes a new group, beside its waters or in place of one, and the bond breaks afterwards", "lowest_path_found": [{"point": "the reactants' complex", "molecules": "Ta₂H₁₂NO₉⁺ + 2 F⁻", "free_energy_at_25_C_kJ_per_mol": {"ωB97M-V": -92.7, "PBE0-D3(BJ)": -78.8, "r²SCAN-D4": -102.3, "LC-ωPBE-D3(BJ)": -101.7, "ωB97M-V in C-PCM": -133.1}, "energy_without_thermal_terms_by_ωB97M-V_kJ_per_mol": -184.1, "centre": "Ta6", "centre's_charge": 1.93, "centre's_neighbours": [{"atoms": "Ta6–N5", "group": "NH₂(Ta), which leaves", "length_ang": 2.18, "bond_order": 0.54, "charge": -0.96, "hydrogen_bonds_accepted": 0}, {"atoms": "Ta6–O7", "group": "O", "length_ang": 1.761, "bond_order": 1.74, "charge": -0.79, "hydrogen_bonds_accepted": 0, "angle_from_the_leaving_atom": 111}, {"atoms": "Ta6–O8", "group": "OH", "length_ang": 1.929, "bond_order": 0.94, "charge": -0.84, "hydrogen_bonds_accepted": 0, "angle_from_the_leaving_atom": 139}, {"atoms": "Ta6–O9", "group": "OH", "length_ang": 1.975, "bond_order": 0.78, "charge": -0.82, "hydrogen_bonds_accepted": 1, "angle_from_the_leaving_atom": 84}, {"atoms": "Ta6–O13", "group": "OH₂", "length_ang": 2.143, "bond_order": 0.44, "charge": -0.75, "hydrogen_bonds_accepted": 0, "angle_from_the_leaving_atom": 79}], "imaginary_modes_counted_as_real_per_cm": ["20i"]}, {"point": "saddle 1", "what": "Between the two ends of its descents, Ta6–F11 forms.", "unstable_mode_per_cm": "95i", "that_mode_mostly_changes": ["Ta6–F11"], "free_energy_at_25_C_kJ_per_mol": {"ωB97M-V": -86.6, "PBE0-D3(BJ)": -69.1, "r²SCAN-D4": -95.4, "LC-ωPBE-D3(BJ)": -93.5, "ωB97M-V in C-PCM": -130.8}, "energy_without_thermal_terms_by_ωB97M-V_kJ_per_mol": -179.6, "centre": "Ta6", "centre's_charge": 1.92, "centre's_neighbours": [{"atoms": "Ta6–N5", "group": "NH₂(Ta), which leaves", "length_ang": 2.198, "bond_order": 0.51, "charge": -0.97, "hydrogen_bonds_accepted": 0}, {"atoms": "Ta6–O7", "group": "O", "length_ang": 1.755, "bond_order": 1.77, "charge": -0.77, "hydrogen_bonds_accepted": 0, "angle_from_the_leaving_atom": 104}, {"atoms": "Ta6–O8", "group": "OH", "length_ang": 1.953, "bond_order": 0.88, "charge": -0.85, "hydrogen_bonds_accepted": 0, "angle_from_the_leaving_atom": 150}, {"atoms": "Ta6–O9", "group": "OH", "length_ang": 1.969, "bond_order": 0.8, "charge": -0.82, "hydrogen_bonds_accepted": 1, "angle_from_the_leaving_atom": 85}, {"atoms": "Ta6–F11", "group": "F", "length_ang": 3.044, "bond_order": 0.05, "charge": -0.71, "hydrogen_bonds_accepted": 2, "angle_from_the_leaving_atom": 95}, {"atoms": "Ta6–O13", "group": "OH₂", "length_ang": 2.121, "bond_order": 0.47, "charge": -0.75, "hydrogen_bonds_accepted": 0, "angle_from_the_leaving_atom": 77}]}, {"point": "intermediate 1", "what": "an intermediate with the bond whole, and a new group other than water on the metal", "molecules": "Ta₂H₁₂NO₉F + F⁻", "free_energy_at_25_C_kJ_per_mol": {"ωB97M-V": -150.0, "PBE0-D3(BJ)": -119.7, "r²SCAN-D4": -153.0, "LC-ωPBE-D3(BJ)": -153.7, "ωB97M-V in C-PCM": -204.1}, "energy_without_thermal_terms_by_ωB97M-V_kJ_per_mol": -252.2, "centre": "Ta6", "centre's_charge": 2.0, "centre's_neighbours": [{"atoms": "Ta6–N5", "group": "NH₂(Ta), which leaves", "length_ang": 2.26, "bond_order": 0.44, "charge": -0.96, "hydrogen_bonds_accepted": 0}, {"atoms": "Ta6–O7", "group": "OH", "length_ang": 1.951, "bond_order": 0.88, "charge": -0.82, "hydrogen_bonds_accepted": 0, "angle_from_the_leaving_atom": 89}, {"atoms": "Ta6–O8", "group": "OH", "length_ang": 1.89, "bond_order": 1.06, "charge": -0.79, "hydrogen_bonds_accepted": 0, "angle_from_the_leaving_atom": 84}, {"atoms": "Ta6–O9", "group": "OH", "length_ang": 1.986, "bond_order": 0.79, "charge": -0.86, "hydrogen_bonds_accepted": 0, "angle_from_the_leaving_atom": 173}, {"atoms": "Ta6–F11", "group": "F", "length_ang": 2.008, "bond_order": 0.54, "charge": -0.6, "hydrogen_bonds_accepted": 1, "angle_from_the_leaving_atom": 78}, {"atoms": "Ta6–O13", "group": "OH", "length_ang": 2.017, "bond_order": 0.69, "charge": -0.83, "hydrogen_bonds_accepted": 1, "angle_from_the_leaving_atom": 94}]}, {"point": "saddle 2", "what": "Between the two ends of its descents, Ta6–F10 forms and H25 moves from F10 to O1.", "unstable_mode_per_cm": "104i", "that_mode_mostly_changes": ["Ta6–F10"], "free_energy_at_25_C_kJ_per_mol": {"ωB97M-V": -112.1, "PBE0-D3(BJ)": -91.3, "r²SCAN-D4": -114.7, "LC-ωPBE-D3(BJ)": -114.4, "ωB97M-V in C-PCM": -155.4}, "energy_without_thermal_terms_by_ωB97M-V_kJ_per_mol": -206.7, "centre": "Ta6", "centre's_charge": 1.94, "centre's_neighbours": [{"atoms": "Ta6–N5", "group": "NH₂(Ta), which leaves", "length_ang": 2.199, "bond_order": 0.51, "charge": -0.96, "hydrogen_bonds_accepted": 0}, {"atoms": "Ta6–O7", "group": "O", "length_ang": 1.767, "bond_order": 1.68, "charge": -0.83, "hydrogen_bonds_accepted": 0, "angle_from_the_leaving_atom": 99}, {"atoms": "Ta6–O8", "group": "OH", "length_ang": 1.925, "bond_order": 0.94, "charge": -0.83, "hydrogen_bonds_accepted": 0, "angle_from_the_leaving_atom": 88}, {"atoms": "Ta6–O9", "group": "OH", "length_ang": 2.018, "bond_order": 0.66, "charge": -0.88, "hydrogen_bonds_accepted": 1, "angle_from_the_leaving_atom": 79}, {"atoms": "Ta6–F10", "group": "FH", "length_ang": 3.225, "bond_order": 0.03, "charge": -0.59, "hydrogen_bonds_accepted": 0, "angle_from_the_leaving_atom": 91}, {"atoms": "Ta6–F11", "group": "F", "length_ang": 1.967, "bond_order": 0.63, "charge": -0.58, "hydrogen_bonds_accepted": 0, "angle_from_the_leaving_atom": 157}], "other_changing_bonds": [{"atoms": "O1–H25", "length_ang": 1.385, "bond_order": 0.27}, {"atoms": "F10–H25", "length_ang": 1.021, "bond_order": 0.54}]}, {"point": "intermediate 2", "what": "an intermediate with the bond whole, and a new group other than water on the metal", "molecules": "Ta₂H₁₀NO₈F₂⁻ + H₂O", "free_energy_at_25_C_kJ_per_mol": {"ωB97M-V": -176.2, "PBE0-D3(BJ)": -144.7, "r²SCAN-D4": -173.4, "LC-ωPBE-D3(BJ)": -177.7, "ωB97M-V in C-PCM": -227.3}, "energy_without_thermal_terms_by_ωB97M-V_kJ_per_mol": -280.1, "centre": "Ta6", "centre's_charge": 2.04, "centre's_neighbours": [{"atoms": "Ta6–N5", "group": "NH₂(Ta), which leaves", "length_ang": 2.231, "bond_order": 0.47, "charge": -0.97, "hydrogen_bonds_accepted": 0}, {"atoms": "Ta6–O7", "group": "OH", "length_ang": 1.946, "bond_order": 0.89, "charge": -0.81, "hydrogen_bonds_accepted": 0, "angle_from_the_leaving_atom": 171}, {"atoms": "Ta6–O8", "group": "OH", "length_ang": 1.92, "bond_order": 0.96, "charge": -0.82, "hydrogen_bonds_accepted": 0, "angle_from_the_leaving_atom": 83}, {"atoms": "Ta6–O9", "group": "OH", "length_ang": 1.95, "bond_order": 0.85, "charge": -0.81, "hydrogen_bonds_accepted": 1, "angle_from_the_leaving_atom": 92}, {"atoms": "Ta6–F10", "group": "F", "length_ang": 1.985, "bond_order": 0.59, "charge": -0.6, "hydrogen_bonds_accepted": 0, "angle_from_the_leaving_atom": 83}, {"atoms": "Ta6–F11", "group": "F", "length_ang": 1.985, "bond_order": 0.59, "charge": -0.6, "hydrogen_bonds_accepted": 0, "angle_from_the_leaving_atom": 82}]}, {"point": "saddle 3", "what": "Between the two ends of its descents, Ta6–N5 breaks.", "unstable_mode_per_cm": "40i", "that_mode_mostly_changes": ["N5–Ta6"], "free_energy_at_25_C_kJ_per_mol": {"ωB97M-V": -130.3, "PBE0-D3(BJ)": -101.6, "r²SCAN-D4": -130.7, "LC-ωPBE-D3(BJ)": -125.7, "ωB97M-V in C-PCM": -176.4}, "energy_without_thermal_terms_by_ωB97M-V_kJ_per_mol": -229.7, "centre": "Ta6", "centre's_charge": 2.01, "centre's_neighbours": [{"atoms": "Ta6–N5", "group": "NH₂(Ta), which leaves", "length_ang": 3.409, "bond_order": 0.04, "charge": -0.95, "hydrogen_bonds_accepted": 0}, {"atoms": "Ta6–O7", "group": "OH", "length_ang": 2.007, "bond_order": 0.68, "charge": -0.85, "hydrogen_bonds_accepted": 1, "angle_from_the_leaving_atom": 90}, {"atoms": "Ta6–O8", "group": "OH", "length_ang": 1.969, "bond_order": 0.78, "charge": -0.84, "hydrogen_bonds_accepted": 1, "angle_from_the_leaving_atom": 70}, {"atoms": "Ta6–O9", "group": "O", "length_ang": 1.755, "bond_order": 1.75, "charge": -0.79, "hydrogen_bonds_accepted": 0, "angle_from_the_leaving_atom": 168}, {"atoms": "Ta6–F10", "group": "F", "length_ang": 1.971, "bond_order": 0.61, "charge": -0.59, "hydrogen_bonds_accepted": 0, "angle_from_the_leaving_atom": 67}, {"atoms": "Ta6–F11", "group": "F", "length_ang": 1.998, "bond_order": 0.56, "charge": -0.58, "hydrogen_bonds_accepted": 1, "angle_from_the_leaving_atom": 77}]}, {"point": "the products' complex", "molecules": "TaH₈NO₅ + TaH₄O₄F₂⁻", "free_energy_at_25_C_kJ_per_mol": {"ωB97M-V": -235.2, "PBE0-D3(BJ)": -199.4, "r²SCAN-D4": -236.0, "LC-ωPBE-D3(BJ)": -237.0, "ωB97M-V in C-PCM": -294.7}, "energy_without_thermal_terms_by_ωB97M-V_kJ_per_mol": -325.9, "centre": "Ta6", "centre's_charge": 2.04, "centre's_neighbours": [{"atoms": "Ta6–N5", "group": "NH₃(Ta), which leaves", "length_ang": 6.415, "bond_order": 0, "charge": -0.8, "hydrogen_bonds_accepted": 0}, {"atoms": "Ta6–O7", "group": "OH", "length_ang": 1.968, "bond_order": 0.82, "charge": -0.86, "hydrogen_bonds_accepted": 0}, {"atoms": "Ta6–O8", "group": "OH", "length_ang": 2.015, "bond_order": 0.69, "charge": -0.84, "hydrogen_bonds_accepted": 1}, {"atoms": "Ta6–O9", "group": "OH", "length_ang": 1.96, "bond_order": 0.84, "charge": -0.84, "hydrogen_bonds_accepted": 0}, {"atoms": "Ta6–F10", "group": "F", "length_ang": 2.031, "bond_order": 0.5, "charge": -0.6, "hydrogen_bonds_accepted": 1}, {"atoms": "Ta6–F11", "group": "F", "length_ang": 1.996, "bond_order": 0.57, "charge": -0.62, "hydrogen_bonds_accepted": 0}, {"atoms": "Ta6–O13", "group": "OH", "length_ang": 1.909, "bond_order": 0.98, "charge": -0.81, "hydrogen_bonds_accepted": 0}]}], "barrier": {"at_25_C_kJ_per_mol": {"ωB97M-V": 45.9, "PBE0-D3(BJ)": 43.1, "r²SCAN-D4": 42.7, "LC-ωPBE-D3(BJ)": 52.0, "ωB97M-V in C-PCM": 50.9}, "range_over_the_methods_kJ_per_mol": 9.3, "that_range_as_percent_of_ωB97M-V's_barrier": 20, "by_ωB97M-V_it_runs": "from intermediate 2 to saddle 3", "its_parts_by_ωB97M-V_kJ_per_mol": {"energy_in_a_vacuum": 60.0, "the_continuum": -9.6, "zero_point_energy": -3.8, "thermal_enthalpy": 0.3, "minus_T_times_entropy": -1.0}, "the_same_rise_by_the_structures'_B3LYP-D4_kJ_per_mol": 41.3}, "rates": [{"celsius": 25, "barrier_by_ωB97M-V_kJ_per_mol": 45.9, "log10_of_the_rate_per_second_with_1_mol_per_L_of_etchant": {"ωB97M-V": 4.8, "PBE0-D3(BJ)": 5.2, "r²SCAN-D4": 5.3, "LC-ωPBE-D3(BJ)": 3.7, "ωB97M-V in C-PCM": 3.9}}, {"celsius": 80, "barrier_by_ωB97M-V_kJ_per_mol": 46.0, "log10_of_the_rate_per_second_with_1_mol_per_L_of_etchant": {"ωB97M-V": 6.1, "PBE0-D3(BJ)": 6.5, "r²SCAN-D4": 6.5, "LC-ωPBE-D3(BJ)": 5.2, "ωB97M-V in C-PCM": 5.3}}], "net_reaction": {"about": "That bond's reaction with the neutral reagent, between separate molecules in the continuum with no explicit water, each at 1 mol/L but for water, which is pure. Against eight measured equilibria, ωB97M-V's net reactions are 28 kJ/mol (109%) too favourable for the four in which HF replaces a borate's OH, and 6 (47%) off on average for the rest. Against the NBS tables (Wagman et al., J. Phys. Chem. Ref. Data 11, Suppl. 2, 1982), ωB97M-V in SMD hydrates a lone HF 14 kJ/mol (43%) too weakly, and a water 4 kJ/mol (16%) too strongly, which by itself makes the side with HF too high.", "smiles": "F + [O]=[Ta]([OH])([OH])[NH][Ta](=[O])([OH])[OH] >> [NH2][Ta](=[O])([OH])[OH] + [O]=[Ta]([OH])([OH])[F]", "free_energy_at_25_C_kJ_per_mol": {"ωB97M-V": -81.1, "PBE0-D3(BJ)": -76.2, "r²SCAN-D4": -84.1, "LC-ωPBE-D3(BJ)": -83.7, "CCSD(T)": -72.9, "ωB97M-V in C-PCM": -76.5}, "energy_without_thermal_terms_by_ωB97M-V_kJ_per_mol": -71.8}, "other_saddles_or_held_points": {"about": "These are the structures' own B3LYP-D4 energies, with no thermal terms, above the reactants' complex. None is on the paths above.", "list": [{"between": ["intermediate 1", "a side reaction's product"], "is_a_saddle": true, "energy_kJ_per_mol": 1.8, "changing_bonds_ang": ["Ta–F 4.60", "Ta–F 3.19", "F–H 1.00", "O–H 1.46"]}, {"between": ["the products' complex", "intermediate 1"], "is_a_saddle": true, "energy_kJ_per_mol": 3.0, "changing_bonds_ang": ["N–Ta 3.52", "O–H 1.23", "F–H 1.12"]}]}, "starts_in_the_search": 9777, "series": ["MO(OH)₂–NHMO(OH)₂, in which what changes is the element M", "TaO(OH)₂–NHTaO(OH)₂ with each etchant"], "structures_ang": {"the separate cluster": ["O 1.448 -1.079 -2.802", "Ta 0.127 -0.381 -1.878", "O -1.469 -1.450 -2.061", "O -0.241 1.424 -2.452", "N 0.719 -0.368 0.050", "Ta -0.038 0.330 1.787", "O -1.573 1.060 1.346", "O -0.296 -1.123 3.030", "O 1.159 1.637 2.548", "H -1.533 -2.271 -2.574", "H 0.242 1.897 -3.149", "H 1.640 -0.805 0.201", "H -1.157 -1.457 3.326", "H 0.972 2.585 2.629"], "the reactants' complex": ["O 1.194 -0.726 0.818", "Ta 1.339 1.269 -0.032", "O 1.601 0.322 -1.702", "O 0.545 1.781 1.642", "N -0.858 0.921 -0.601", "Ta -1.599 -1.116 -0.833", "O -3.275 -1.112 -1.373", "O -1.079 -2.912 -0.357", "O -0.584 -1.081 -2.527", "F 1.476 -2.972 0.070", "F -1.817 1.212 2.495", "O 1.364 3.034 -0.823", "O -1.961 -0.802 1.256", "O 3.213 1.298 0.524", "H 0.929 -0.230 -2.164", "H -0.353 1.606 2.038", "H -0.982 1.374 -1.512", "H -0.105 -3.049 -0.161", "H -0.983 -0.733 -3.339", "H -1.442 1.456 0.048", "H 1.366 -1.731 0.454", "H -1.751 -1.550 1.836", "H -1.913 0.124 1.846", "H 1.137 3.834 -0.325", "H 0.887 -0.787 1.735", "H 3.650 0.568 0.987"], "saddle 1": ["O 1.554 0.928 0.376", "Ta 0.203 1.478 -1.242", "O -0.657 2.500 0.147", "O 0.988 -0.043 -2.151", "N -1.159 -0.178 -0.454", "Ta -0.546 -2.038 0.545", "O -2.032 -2.965 0.645", "O 0.708 -2.999 1.693", "O 0.246 -2.512 -1.195", "F -1.603 1.489 2.346", "F 2.394 -1.275 0.754", "O -1.038 1.932 -2.655", "O -0.688 -0.670 2.159", "O 1.553 2.791 -1.773", "H -1.044 2.195 1.010", "H 0.838 -0.989 -1.928", "H -1.627 -0.520 -1.301", "H 1.569 -2.523 1.602", "H -0.256 -3.032 -1.841", "H -1.904 0.268 0.089", "H -1.741 2.591 -2.556", "H 1.369 1.324 1.240", "H 1.949 -0.055 0.541", "H -1.133 0.361 2.262", "H -0.342 -0.969 3.013", "H 2.403 2.911 -1.326"], "intermediate 1": ["O 0.730 -1.240 3.251", "Ta 0.804 0.130 1.904", "O 2.154 1.244 2.773", "O 2.102 -0.674 0.683", "N -0.577 -0.877 0.464", "Ta -0.756 -0.651 -1.778", "O -2.002 -2.153 -1.794", "O -1.958 0.742 -1.346", "O -0.858 -0.671 -3.761", "F -1.781 2.427 0.514", "F 0.770 -1.946 -1.610", "O 0.721 1.811 0.425", "O 0.765 0.666 -1.921", "O -0.810 1.016 2.503", "H 2.577 2.028 2.395", "H 1.879 -1.113 -0.156", "H -1.520 -0.761 0.842", "H -1.849 -3.070 -2.064", "H -0.315 -0.031 -4.245", "H -0.362 -1.871 0.590", "H -0.205 2.197 0.415", "H -1.956 1.434 -0.601", "H 1.644 0.351 -2.178", "H 0.861 1.473 -0.508", "H 1.320 -2.006 3.314", "H -1.380 1.546 1.889"], "saddle 2": ["O 0.777 -0.892 1.526", "Ta 1.240 0.599 0.587", "O 2.981 1.012 1.395", "O 0.190 1.921 1.619", "N -0.556 0.647 -0.785", "Ta -1.678 -1.139 -1.405", "O -2.810 -0.392 -2.538", "O -2.572 -1.066 0.298", "O 0.066 -1.426 -2.379", "F 0.117 -2.983 0.539", "F -2.012 -3.054 -1.707", "O 1.736 2.593 -0.655", "O -1.589 -1.025 2.838", "O 2.038 -0.201 -1.015", "H 1.111 3.333 -0.588", "H -0.268 2.703 1.281", "H -1.242 1.287 -0.376", "H -2.252 -1.092 1.235", "H 0.190 -2.266 -2.844", "H -0.248 1.104 -1.649", "H 3.515 1.773 1.122", "H -1.810 -0.185 3.268", "H -0.669 -0.904 2.494", "H 1.884 2.458 -1.605", "H 0.426 -2.110 0.969", "H 1.436 -0.695 -1.625"], "intermediate 2": ["O 0.896 2.169 0.590", "Ta 1.948 0.453 0.442", "O 2.061 -1.575 0.427", "O 0.239 -0.143 2.019", "N 0.489 0.031 -1.234", "Ta -1.445 -1.078 -1.137", "O -3.056 -2.152 -1.325", "O -0.375 -2.411 -0.261", "O -1.951 -0.173 0.514", "F -0.930 -1.651 -2.966", "F -2.114 0.549 -2.055", "O -1.788 2.484 0.792", "O 2.923 0.659 2.166", "O 3.285 0.915 -0.616", "H -3.334 -2.738 -2.044", "H 0.401 -0.995 2.453", "H 0.297 0.928 -1.688", "H -2.073 3.002 0.024", "H -2.076 0.813 0.578", "H 1.059 -0.485 -1.912", "H 0.559 -2.226 0.041", "H -0.645 -0.232 1.570", "H 1.228 2.905 0.055", "H -0.799 2.420 0.709", "H 2.744 -1.961 -0.140", "H 2.457 0.492 2.998"], "saddle 3": ["O 2.081 0.306 -2.882", "Ta 0.293 0.154 -1.972", "O -0.426 -0.111 -3.776", "O 1.508 0.690 -0.147", "N -1.428 -0.115 -0.900", "Ta -0.735 -1.264 2.233", "O 1.208 -0.837 1.971", "O -0.544 -2.721 0.922", "O -0.732 -1.980 3.836", "F -2.664 -1.189 1.833", "F -0.972 0.700 2.512", "O -0.123 2.067 -1.830", "O 0.055 2.723 0.959", "O 0.663 -1.684 -1.407", "H 1.458 0.034 0.611", "H 1.176 1.529 0.255", "H -1.838 -1.010 -0.638", "H -0.213 -3.590 1.199", "H -2.078 0.631 -0.656", "H 2.923 0.275 -2.409", "H -1.382 -0.193 -3.902", "H -0.370 2.103 1.589", "H 0.403 3.452 1.496", "H 1.682 -0.389 2.688", "H -0.231 2.527 -0.978", "H 0.285 -2.106 -0.606"], "the products' complex": ["O 0.591 1.248 -1.074", "Ta -1.217 0.542 -1.293", "O -1.694 0.783 0.549", "O -2.038 2.166 -1.985", "N -0.524 0.354 -3.539", "Ta 1.600 -0.615 2.436", "O 0.943 -1.414 4.110", "O 0.134 0.768 2.474", "O 3.213 -1.724 2.534", "F 2.313 0.292 0.765", "F 2.642 0.810 3.368", "O -0.424 -1.307 -1.152", "O 0.586 -1.738 1.271", "O -2.830 -0.524 -1.850", "H -2.399 2.390 -2.853", "H 0.272 1.619 2.914", "H 0.130 -0.422 -3.667", "H -0.954 -2.056 -1.460", "H -1.301 0.193 -4.186", "H -3.595 -0.017 -2.159", "H -1.030 0.811 1.297", "H -0.044 1.198 -3.862", "H 0.230 -1.616 0.347", "H 0.089 -1.138 4.474", "H 4.042 -1.509 2.984", "H 1.265 0.908 -0.445"]}, "run_times": ["search by a learned potential (OrbMol-v2) plus a model of solvation (26 atoms): 594 s on 32 vCPUs (AMD EPYC).", "convergence of saddles, with the descents to their ends, by B3LYP-D4 in C-PCM water, in PySCF, 10 runs (26 atoms): 435 to 2,489 s each on 16 vCPUs (AMD EPYC, Intel Xeon).", "relaxation of the lowest candidates by B3LYP-D4 in C-PCM water, in PySCF, 10 runs (26 atoms): 192 to 849 s each on 16 vCPUs (AMD EPYC, Intel Xeon).", "search by a learned potential (OrbMol-v2) plus a model of solvation, 7 runs (9 to 26 atoms): 14 to 2,715 s each on 16 vCPUs (AMD EPYC, Intel Xeon).", "vibrations by B3LYP-D4 in C-PCM water, in PySCF, 9 runs (26 atoms): 626 to 1,246 s each on 32 vCPUs (AMD EPYC, Intel Xeon).", "def2-TZVPD single points in PySCF, in four functionals in SMD water, and in ωB97M-V also in C-PCM and a vacuum, 18 runs (26 atoms): 840 to 1,291 s each on 8 vCPUs (AMD EPYC, Intel Xeon).", "relaxation of the lowest candidates by B3LYP-D4 in C-PCM water, in PySCF (14 atoms): 260 s on 8 vCPUs (AMD EPYC).", "vibrations by B3LYP-D4 in C-PCM water, in PySCF (14 atoms): 252 s on 16 vCPUs (AMD EPYC).", "relaxation of the lowest candidates by B3LYP-D4 in C-PCM water, in PySCF, 8 runs (2 to 12 atoms): 12 to 130 s each on 4 vCPUs (AMD EPYC, Intel Xeon).", "vibrations by B3LYP-D4 in C-PCM water, in PySCF, 7 runs (2 to 12 atoms): 7 to 189 s each on 4 vCPUs (AMD EPYC, Intel Xeon).", "def2-TZVPD single points in PySCF, in four functionals in SMD water, and in ωB97M-V also in C-PCM and a vacuum, 7 runs (2 to 14 atoms): 11 to 483 s each on 4 vCPUs (AMD EPYC, Intel Xeon).", "search by a learned potential (OrbMol-v2) plus a model of solvation, 3 runs (2 to 9 atoms): 11 to 246 s each on 4 vCPUs (AMD EPYC)."]}